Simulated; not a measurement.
{"formula": "BaBiO3", "space_group": "C2/m", "property": "Seebeck coefficient against doping and temperature", "of": {"carriers": "holes"}, "method": {"name": "Boltzmann equation at a constant relaxation time, on HSE06's bands with spin–orbit coupling, as our own script fitted them to its levels and r²SCAN's", "program": "The DFT code and BoltzTraP2 26.3.1", "known_error": "In our tests on 16 doped crystals with gaps under 1 eV in r²SCAN, it missed 66 measured coefficients by 20 μV/K in the median, and nine in ten by under 70."}, "notes": ["BoltzTraP2 interpolated the bands from 641 k-points that symmetry leaves distinct, and misses further points near the edges by about 1 meV.", "Each mass is that of one parabolic band with as many holes and the same conductivity or Seebeck coefficient. Those are of the holes alone, and count the undoped crystal's own among them.", "The values without an axis are for grains of all orientations side by side. In so low a symmetry the axes are the conductivity's principal ones, which are found anew at each doping and temperature.", "While one sign of carrier conducts, the coefficient depends on how the relaxation time changes with energy, and not on its length. The second set of values has scattering in proportion to the density of states, which in doped crystals missed measurements by more, nearly always falling short, and sometimes had the wrong sign.", "The highest power factor is sought among the dopings of 10¹⁷ to 10²¹ per cm³ that give the coefficient the carriers' own sign, and leave the Fermi level within 0.5 eV of the gap.", "Doping only moves the Fermi level in the static crystal's bands, which is crude at 10²¹ per cm³. Phonon drag and polarons are left out, and whether the crystal can be so doped or so heated isn't calculated."], "caution": "Some of these results are doubtful; see the notes after them.", "values": {"net_doping_per_cm3": [1e+18, 1e+19, 1e+20, 1e+21], "seebeck_coefficient_microvolt_per_K": {"300 K": [626, 427, 230, 61], "600 K": [530, 489, 293, 102], "900 K": [-51, 358, 324, 128]}, "seebeck_coefficient_with_scattering_by_density_of_states_microvolt_per_K": {"300 K": [614, 415, 218, 63], "600 K": [-206, 454, 286, 108], "900 K": [-318, -132, 306, 136]}, "seebeck_coefficient_by_axis_microvolt_per_K": {"best conducting": {"300 K": [618, 419, 221, 51], "600 K": [516, 478, 281, 92], "900 K": [-65, 342, 313, 119]}, "second": {"300 K": [618, 420, 222, 51], "600 K": [576, 477, 281, 91], "900 K": [44, 394, 312, 119]}, "third": {"300 K": [725, 526, 324, 97], "600 K": [450, 559, 362, 135], "900 K": [-146, 322, 370, 155]}}, "conductivity_over_relaxation_time_1e18_per_ohm_m_s": {"300 K": [0.048, 0.48, 4.8, 47], "600 K": [0.056, 0.47, 4.7, 46], "900 K": [0.43, 0.59, 4.6, 45]}, "conductivity_over_relaxation_time_by_axis_1e18_per_ohm_m_s": {"best conducting": {"300 K": [0.067, 0.67, 6.6, 55], "600 K": [0.072, 0.61, 6.0, 52], "900 K": [0.53, 0.71, 5.6, 50]}, "second": {"300 K": [0.066, 0.66, 6.6, 55], "600 K": [0.069, 0.6, 6.0, 52], "900 K": [0.41, 0.68, 5.5, 50]}, "third": {"300 K": [0.01, 0.1, 1.2, 30], "600 K": [0.027, 0.21, 2.2, 32], "900 K": [0.34, 0.37, 2.8, 34]}}, "undoped_seebeck_coefficient_microvolt_per_K": {"600 K": -168, "900 K": -118}, "undoped_seebeck_coefficient_with_scattering_by_density_of_states_microvolt_per_K": {"600 K": -473, "900 K": -319}, "undoped_seebeck_coefficient_by_axis_microvolt_per_K": {"best conducting": {"600 K": -187, "900 K": -130}, "second": {"600 K": -10, "900 K": -30}, "third": {"600 K": -327, "900 K": -202}}, "undoped_conductivity_over_relaxation_time_1e18_per_ohm_m_s": {"600 K": 0.038, "900 K": 0.45}, "undoped_conductivity_over_relaxation_time_by_axis_1e18_per_ohm_m_s": {"best conducting": {"600 K": 0.05, "900 K": 0.56}, "second": {"600 K": 0.035, "900 K": 0.42}, "third": {"600 K": 0.029, "900 K": 0.36}}, "undoped_carriers_of_each_sign_per_cm3": {"600 K": 2.4e+17, "900 K": 3e+18}, "fermi_level_below_the_valence_band_top_eV": {"300 K": [-0.13, -0.07, -0.01, 0.13], "600 K": [-0.3, -0.19, -0.06, 0.12], "900 K": [-0.4, -0.31, -0.13, 0.11]}, "conductivity_mass_in_electron_masses": {"300 K": [0.59, 0.59, 0.59, 0.6], "600 K": [0.6, 0.6, 0.6, 0.62], "900 K": [0.61, 0.61, 0.61, 0.63]}, "seebeck_mass_in_electron_masses": {"300 K": [2.8, 2.8, 2.7, 2.1], "600 K": [2.3, 2.3, 2.2, 1.8], "900 K": [2.0, 2.0, 1.9, 1.6]}, "highest_power_factor_over_relaxation_time_1e10_W_per_m_K2_s": {"300 K": 28, "600 K": 58, "900 K": 80}, "doping_at_that_power_factor_per_cm3": {"300 K": 2e+20, "600 K": 4e+20, "900 K": 6e+20}, "seebeck_coefficient_at_that_power_factor_microvolt_per_K": {"300 K": 160, "600 K": 167, "900 K": 174}, "gap_of_these_bands_eV": 0.59}, "structure": {"cell": {"a": 10.641, "b": 6.15, "c": 6.207, "beta": 125.33}, "sites": [["Ba", "4i", 0.2489, 0, 0.7425], ["Bi", "2a", 0, 0, 0], ["Bi", "2d", 0, 0.5, 0.5], ["O", "4i", 0.2606, 0, 0.1886], ["O", "8j", 0.0396, 0.2577, 0.3011]], "relaxed_in": "r²SCAN", "starting_structure": "a calculated one from the Open Quantum Materials Database"}, "ground_state": {"method": "r²SCAN", "program": "dft", "energy_above_hull_meV_per_atom": 0, "magnetic_order": "none"}, "notes_on_the_results": {"notes": ["The bands are r²SCAN's, corrected by a fit to HSE06's own levels at 55 k-points. Near the edges the fit misses a point that is left out of it by about 3 meV, on average.", "The bands have a gap of 0.59 eV, against a gap of 0.22 eV in r²SCAN with spin–orbit coupling.", "Within 0.3 eV of their top, the valence bands have maxima at the zone-boundary point k = (0.5, 0.5, −0.5) (one valley). Here k is in the reciprocal axes of the conventional cell. Valleys with a barrier of under 15 meV between them count as one.", "The undoped crystal's own electrons and holes change the coefficient by 10 μV/K or more up to 10¹⁸ per cm³ at 600 K and up to 10¹⁹ at 900 K, and the second set's often at heavier doping and lower temperature too. Those values, of which some even have their sign reversed, hang on the gap, and on giving electrons and holes the same relaxation time.", "The undoped values hang on the gap, and the coefficient above all on the assumption that electrons and holes have the same relaxation time. At 300 K the gap is too wide for the sums to give them.", "The remaining notes are on the crystal's structure and ground state.", "The crystal's relaxation began in space group P-1 with 10 atoms in the primitive cell, and ended within 0.03 Å of the higher symmetry of space group C2/m.", "In r²SCAN, a gap as narrow as this crystal's is often half the real one, or less."]}, "run_times": {"this_property": ["r²SCAN+SOC single point with band energies, 8 runs (10 atoms, 5×5×5 k-mesh): from 20 s (bands at 14 k-points) to 71 s (bands at 144 k-points) on 16 vCPUs (Intel Xeon), summing to 6.4 min.", "Gaussian-process model of a hybrid's correction to the bands, 3 runs: 1 s each on 4 vCPUs (Intel Xeon), summing to 3 s.", "HSE06+SOC single point with band energies, 2 runs (10 atoms, 3×3×3 k-mesh, light settings): 83 s (bands at 18 k-points) and 94 s (bands at 23 k-points) on 16 vCPUs (Intel Xeon).", "BoltzTraP2, band interpolation and Boltzmann transport (10 atoms, 2 bands, 641 irreducible k-points): 6 s on 4 vCPUs (Intel Xeon).", "BoltzTraP2, band interpolation and search for valleys (10 atoms, 2 bands, 641 irreducible k-points): 6 s on 4 vCPUs (Intel Xeon).", "Together these used 2.5 vCPU-hours."]}}